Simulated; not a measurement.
{"formula": "InTe", "space_group": "R-3m", "property": "Seebeck coefficient against doping and temperature", "of": {"carriers": "electrons"}, "method": {"name": "Boltzmann equation at a constant relaxation time, on HSE06's bands with spin–orbit coupling, as our own script fitted them to its levels and r²SCAN's", "program": "The DFT code and BoltzTraP2 26.3.1", "known_error": "In our tests on 16 doped crystals with gaps under 1 eV in r²SCAN, it missed 66 measured coefficients by 20 μV/K in the median, and nine in ten by under 70. Our checks add no k-points between the lines that a note describes, so a value can occasionally be off by several times what they show, above all where many bands cross near an edge, as in a supercell."}, "notes": ["Each mass is that of one parabolic band with as many electrons and the same conductivity or Seebeck coefficient. Those are of the electrons alone, and count the undoped crystal's own among them.", "The values without an axis are for grains of all orientations side by side.", "While one sign of carrier conducts, the coefficient depends on how the relaxation time changes with energy, and not on its length. The second set of values has scattering in proportion to the density of states, which in doped crystals missed measurements by more, nearly always falling short, and sometimes had the wrong sign.", "The highest power factor is sought among the dopings of 10¹⁷ to 10²¹ per cm³ that give the coefficient the carriers' own sign, and leave the Fermi level within 0.5 eV of the gap.", "Doping only moves the Fermi level in the static crystal's bands, which is crude at 10²¹ per cm³. Phonon drag and polarons are left out, and whether the crystal can be so doped or so heated isn't calculated.", "The remaining notes are on the crystal's structure and ground state.", "Without spin–orbit coupling, a narrow gap in r²SCAN+rVV10 of a compound of Sb, Te, Hg or Tl can be too wide as well as too narrow."], "caution": "Some of these results are doubtful; see the notes after them.", "values": {"net_doping_per_cm3": [1e+18, 1e+19, 1e+20, 1e+21], "seebeck_coefficient_microvolt_per_K": {"300 K": [-432, -239, -83, -21], "600 K": [-522, -326, -146, -43], "900 K": [-526, -379, -192, -65]}, "seebeck_coefficient_with_scattering_by_density_of_states_microvolt_per_K": {"300 K": [-384, -195, -54, 0], "600 K": [-472, -276, -102, -1], "900 K": [-430, -324, -140, -7]}, "seebeck_coefficient_by_axis_microvolt_per_K": {"a": {"300 K": [-433, -240, -84, -23], "600 K": [-524, -328, -147, -48], "900 K": [-555, -382, -195, -72]}, "c": {"300 K": [-431, -238, -82, -17], "600 K": [-520, -324, -144, -33], "900 K": [-480, -374, -187, -50]}}, "conductivity_over_relaxation_time_1e18_per_ohm_m_s": {"300 K": [0.11, 1.1, 11, 79], "600 K": [0.11, 1.1, 11, 78], "900 K": [0.11, 1.0, 10, 75]}, "conductivity_over_relaxation_time_by_axis_1e18_per_ohm_m_s": {"a": {"300 K": [0.1, 1.0, 10, 77], "600 K": [0.1, 1.0, 9.8, 76], "900 K": [0.1, 0.96, 9.3, 74]}, "c": {"300 K": [0.13, 1.3, 13, 84], "600 K": [0.13, 1.3, 12, 81], "900 K": [0.13, 1.2, 11, 76]}}, "undoped_seebeck_coefficient_microvolt_per_K": {"600 K": -66, "900 K": -84}, "undoped_seebeck_coefficient_with_scattering_by_density_of_states_microvolt_per_K": {"600 K": 260, "900 K": 136}, "undoped_seebeck_coefficient_by_axis_microvolt_per_K": {"a": {"600 K": -468, "900 K": -348}, "c": {"600 K": 236, "900 K": 134}}, "undoped_conductivity_over_relaxation_time_1e18_per_ohm_m_s": {"600 K": 0.0015, "900 K": 0.042}, "undoped_conductivity_over_relaxation_time_by_axis_1e18_per_ohm_m_s": {"a": {"600 K": 0.001, "900 K": 0.028}, "c": {"600 K": 0.0027, "900 K": 0.068}}, "undoped_carriers_of_each_sign_per_cm3": {"600 K": 7300000000000000.0, "900 K": 2.2e+17}, "fermi_level_above_the_conduction_band_bottom_eV": {"300 K": [-0.06, 0.0, 0.12, 0.49], "600 K": [-0.18, -0.06, 0.1, 0.48], "900 K": [-0.32, -0.14, 0.07, 0.46]}, "conductivity_mass_in_electron_masses": {"300 K": [0.25, 0.25, 0.26, 0.36], "600 K": [0.26, 0.26, 0.27, 0.36], "900 K": [0.27, 0.27, 0.28, 0.38]}, "seebeck_mass_in_electron_masses": {"300 K": [0.62, 0.62, 0.63, 0.69], "600 K": [0.63, 0.63, 0.63, 0.72], "900 K": [0.64, 0.64, 0.64, 0.74]}, "highest_power_factor_over_relaxation_time_1e10_W_per_m_K2_s": {"300 K": 8.4, "600 K": 22, "900 K": 40}, "doping_at_that_power_factor_per_cm3": {"300 K": 4e+19, "600 K": 1e+20, "900 K": 2e+20}, "seebeck_coefficient_at_that_power_factor_microvolt_per_K": {"300 K": -134, "600 K": -138, "900 K": -141}, "gap_of_these_bands_eV": 0.84}, "structure": {"cell": {"a": 4.317, "c": 26.71}, "sites": [["In", "6c", 0, 0, 0.052], ["Te", "6c", 0, 0, 0.2298]], "relaxed_in": "r²SCAN+rVV10", "starting_structure": "a calculated one from the Alexandria database"}, "ground_state": {"method": "r²SCAN+rVV10", "program": "dft", "energy_above_hull_meV_per_atom": 0, "magnetic_order": "none"}, "notes_on_the_results": {"notes": ["The bands are r²SCAN's, corrected by a fit to HSE06's own levels at 53 k-points. Near the edges the fit misses a point that is left out of it by about 1 meV, on average.", "The bands have a gap of 0.84 eV, against a gap of 0.54 eV in r²SCAN with spin–orbit coupling.", "Within 0.3 eV of their bottom, the conduction bands have minima at the zone-boundary point k = (0.5, 0, 0.5) (3 valleys) and at the zone-boundary point k = (0, 0, 1.5) (one valley, 0.01 eV higher). Here k is in the reciprocal axes of the conventional cell. Valleys with a barrier of under 15 meV between them count as one. Where two bands cross, the interpolation can make the crossing look like a valley.", "The sums count the calculated bands' states within 1.2 eV of the band edges, with BoltzTraP2's limit on the Fermi function's argument (fd._FD_XMAX) set to 60. For the second set, our script finds the mean squared velocity at each energy in bins of 0.005 meV, on up to eight randomly shifted k-meshes.", "BoltzTraP2 interpolated the bands from 1,055 k-points that symmetry leaves distinct, and misses further points near the edges by about 1 meV. The crystal's lattice planes lie up to 8.9 Å apart, so each k-point near a band edge was put on a line of 16 across the zone, at right angles to those planes. As a check, the sums were repeated with lines of half as many, and with a Fourier series that is smoother from one line to the next, each time with other random shifts. That changes the given tables of Seebeck coefficients and conductivities by 1% or less, with a coefficient's size taken as at least 86 μV/K and at most 500.", "The undoped crystal's own electrons and holes change the coefficient by 10 μV/K or more up to 10¹⁸ per cm³ at 900 K, and the second set's often at heavier doping and lower temperature too. Those values hang on the gap, and on giving electrons and holes the same relaxation time.", "The undoped values hang on the gap, and the coefficient above all on the assumption that electrons and holes have the same relaxation time. At 600 and 900 K the two sets disagree even in its sign, so the bands alone don't settle it. At 600 K they hold only for a perfect crystal, since a real one's defects can outnumber so few carriers. At 300 K so few carriers cross the gap that they aren't given."]}, "run_times": {"this_property": ["r²SCAN single point, 2 runs (4 atoms): 5 s (81 k-points) and 7 s (338 k-points) on 4 vCPUs (AMD EPYC).", "r²SCAN single point with band energies, 2 runs (4 atoms, 196 k-points): 7 s (bands at 9 k-points) and 9 s (bands at 88 k-points) on 4 vCPUs (AMD EPYC).", "r²SCAN+SOC single point with band energies, 3 runs (4 atoms, 196 k-points): from 8 s (bands at 42 k-points) to 12 s (bands at 89 k-points) on 16 vCPUs (AMD EPYC), summing to 29 s.", "r²SCAN+SOC single point with band energies, 3 runs (4 atoms, 196 k-points): from 11 s (bands at 3 k-points) to 14 s (bands at 8 k-points) on 4 vCPUs, summing to 38 s.", "Gaussian-process model of a hybrid's correction to the bands, 3 runs: 1 s each on 4 vCPUs (Intel Xeon), summing to 3 s.", "HSE06+SOC single point with band energies, 2 runs (4 atoms, 49 k-points, light settings): 57 s (bands at 25 k-points) and 59 s (bands at 20 k-points) on 16 vCPUs (AMD EPYC).", "r²SCAN+SOC single point with band energies, 4 runs (4 atoms, 196 k-points, bands at 222 k-points): 16 to 19 s each on 16 vCPUs (Intel Xeon), summing to 70 s.", "BoltzTraP2, band interpolation and Boltzmann transport, 3 runs (4 atoms, 5 bands): from 23 s to 47 s (both of those: 1,055 irreducible k-points) on 4 vCPUs (Intel Xeon), summing to 1.7 min.", "BoltzTraP2, band interpolation and search for valleys (4 atoms, 5 bands, 173 irreducible k-points): 8 s on 4 vCPUs (Intel Xeon).", "Together these used 69 vCPU-minutes."]}}